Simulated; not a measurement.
{"formula": "Sc3Co", "space_group": "Pnma", "property": "electric field gradients and quadrupole couplings", "method": {"name": "r²SCAN", "program": "dft", "known_error": "In our tests on 74 crystals, none a known magnet or with a U, 83 quadrupole couplings lay typically 10% from the measured ones, but small ones can be far off, and in four salts with nearly degenerate d orbitals Fe's Mössbauer splittings were mostly 1.6 to 3 times too large."}, "notes": ["The gradients are for atoms at rest. Vzz is the tensor's principal value of largest size. A coupling is the size of eQVzz/h, for the isotope's tabulated quadrupole moment Q (Stone, IAEA, INDC(NDS)-0833, 2021). A site's number counts its element's sites in the structure's order.", "The gradients are those of the magnetic state, whose order, uneven filling of the orbitals or slight distortion can give a site a gradient or an asymmetry that the structure's symmetry forbids. Where it makes a site's atoms differ, the largest is given. An NQR line leaves out the hyperfine field of that order, which would split it.", "The remaining notes are on the crystal's structure and ground state.", "r²SCAN puts the magnetic metals Cr, Fe and Co too low in energy beside many of their compounds, so one that has been made can seem unstable, most of all where that element is among its competing phases.", "r²SCAN can give a metal moments that are too large, or that the real one lacks, and can choose the wrong order."], "caution": "Some of these results are doubtful; see the notes after them.", "structure": {"cell": {"a": 12.928, "b": 8.638, "c": 5.83}, "sites": [["Sc", "4c", 0.1068, 0.25, 0.2122], ["Sc", "4c", 0.3544, 0.25, 0.4505], ["Sc", "8d", 0.0368, 0.0652, 0.741], ["Sc", "8d", 0.2133, 0.5677, 0.4031], ["Co", "4c", 0.1811, 0.25, 0.6188], ["Co", "4c", 0.4391, 0.25, 0.0528]], "relaxed_in": "r²SCAN", "starting_structure": "a calculated one from the Materials Project"}, "values": {"sites": {"Sc1": {"Vzz_1e21_V_per_m2": 1.24, "asymmetry": 0.87, "Vzz_axis": "along b", "isotope": "45Sc", "quadrupole_coupling_size_MHz": 6.61, "highest_NQR_line_MHz": 1.3}, "Sc2": {"Vzz_1e21_V_per_m2": -2.61, "asymmetry": 0.69, "Vzz_axis": "towards a neighbouring Co", "isotope": "45Sc", "quadrupole_coupling_size_MHz": 13.9, "highest_NQR_line_MHz": 2.83}, "Sc3": {"Vzz_1e21_V_per_m2": -1.11, "asymmetry": 0.61, "Vzz_axis": "at 44° to its shortest bond (to Co)", "isotope": "45Sc", "quadrupole_coupling_size_MHz": 5.92, "highest_NQR_line_MHz": 1.22}, "Sc4": {"Vzz_1e21_V_per_m2": -3.01, "asymmetry": 0.9, "Vzz_axis": "towards a neighbouring Co", "isotope": "45Sc", "quadrupole_coupling_size_MHz": 16.0, "highest_NQR_line_MHz": 3.14}, "Co1": {"Vzz_1e21_V_per_m2": -5.48, "asymmetry": 0.89, "isotope": "59Co", "quadrupole_coupling_size_MHz": 55.7, "highest_NQR_line_MHz": 10.9}, "Co2": {"Vzz_1e21_V_per_m2": -4.95, "asymmetry": 0.68, "isotope": "59Co", "quadrupole_coupling_size_MHz": 50.2, "highest_NQR_line_MHz": 10.2}}}, "ground_state": {"method": "r²SCAN", "program": "dft", "energy_above_hull_meV_per_atom": 27, "magnetic_order": "antiferromagnetic"}, "notes_on_the_results": {"notes": ["At Co1 and Co2, a coarser mesh of k-points may change the gradient by up to a quarter, or by 0.04 × 10²¹ V/m² where it is small.", "Where the asymmetry is near 1, Vzz's sign and axis say little.", "The remaining notes are on the crystal's structure and ground state.", "Another structure of this formula, one built by analogy with a form of Y₃Co, in space group P2_12_12_1, lies 11 meV per atom below the crystal."]}, "run_times": {"this_property": ["r²SCAN single point with electric field gradients, 2 runs (32 atoms, spin-polarised): 27 min (96 k-points) and 62 min (168 k-points) on 32 vCPUs.", "r²SCAN single point with electric field gradients, with its SCF unconverged (32 atoms, 96 k-points, spin-polarised): 10 min on 16 vCPUs (AMD EPYC).", "Together these used 50 vCPU-hours."]}}